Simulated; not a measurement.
{"material": "amorphous Y₀.₆Be₀.₄O₁.₃ on GaN", "family": "amorphous insulators on GaN and silicon carbide", "design": {"channel": "GaN", "host": "Y", "guest": "Be", "share": 0.4, "nitrogen": 0}, "what": "one periodic stack of amorphous Y₀.₆Be₀.₄O₁.₃ and GaN(0001), with two interfaces", "formula": "Be20Ga120Y30H18N120O74", "method": "Quenched from the melt with the learned potential PET-MAD, and partly relaxed in r²SCAN with the channel's inner planes held. The barriers use this stack's line-up, HSE06 edges for the channel, and dielectric-dependent PBE0 edges for the vibrating glass. The channel is two mirrored halves, whose backs are capped with hydrogen and face each other across a gap.", "check_against_measurements": {"summary": "Barriers for holes were compared with 18 photoemission values from three groups, mostly of simple oxides on GaN. A change of insulator within one group's values was 0.63 eV off, against 1.03 eV for predicting no change, but among the metal oxides alone it was hardly better than predicting no change. Barriers for electrons failed the same check (1.6 eV off, no better than no change), and oxynitrides, the interface's own dipole and the other properties are unchecked.", "properties": {"barrier for holes": {"bar": "missed, with an error in a change of 0.63 eV, where 0.5 was allowed and predicting no change gives 1.03", "least_change_taken_as_resolved": "0.65 eV"}}, "failed": {"barrier for electrons": "an error in a change of 1.63 eV, against a bar of 0.50 and 1.60 for predicting no change"}}, "known_limit": "Against 12 measured cases on GaN and SiC, ten of this method's conduction edges were within about 0.8 eV, as often high as low. MgO's was about 3 eV too low, and that of an oxide of Al and Ti 1.5 eV too high. So a change in the barrier for electrons between insulators was no better than predicting none.", "caveats": ["By our own rule, a cell is partly crystallised if its cations' strongest Bragg peak is over half a perfect crystal's. Glassy ones have 0.15 to 0.4 of it, and some lie between.", "The hybrid's gaps of these glasses can miss those of real films by about 2 eV either way. Silica's is 9.9 eV against a measured 8.9 (Afanas'ev and Stesmans, 2000), and MgO's barriers on GaN are 2.3 eV for holes and 0.1 for electrons, against a measured 1.2 and 2.8 (Supardan and colleagues, 2019)."], "quench_ps": 13.8, "partly_crystallised": false, "strongest_bragg_peak_of_the_cations": 0.185, "barriers_ev": {"electrons": 1.688, "holes": 1.504}, "r2scan_gap_at_one_k_point_ev": 2.424, "largest_force_left_ev_angstrom": 0.026, "structure_from_learned_potential": {"lattice_angstrom": [[9.567, 5.524, 0.0], [-9.567, 5.524, 0.0], [0.0, 0.0, 45.447]], "sites_fractional": [["Ga", 0.0073, 0.5038, 0.6129], ["Ga", 0.1674, 0.8343, 0.6163], ["Ga", 0.998, 0.9971, 0.6182], ["Ga", 0.1643, 0.3301, 0.6174], ["Ga", 0.3331, 0.664, 0.6182], ["Ga", 0.3339, 0.1662, 0.6171], ["Ga", 0.5001, 0.4989, 0.6188], ["Ga", 0.667, 0.8351, 0.6174], ["Ga", 0.4994, 0.9995, 0.618], ["Ga", 0.6723, 0.3343, 0.619], ["Ga", 0.8324, 0.6654, 0.6179], ["Ga", 0.8337, 0.1689, 0.6173], ["N", 0.1749, 0.6733, 0.6015], ["N", 0.3336, 0.0009, 0.603], ["N", 0.1644, 0.163, 0.6031], ["N", 0.3331, 0.4962, 0.6039], ["N", 0.5006, 0.8324, 0.6036], ["N", 0.5027, 0.3337, 0.6048], ["N", 0.6652, 0.666, 0.6036], ["N", 0.834, 0.0001, 0.604], ["N", 0.6658, 0.166, 0.6034], ["N", 0.8358, 0.5023, 0.603], ["N", 0.998, 0.8323, 0.6036], ["N", 0.0014, 0.332, 0.6021], ["Ga", 0.1689, 0.6684, 0.5594], ["Ga", 0.3337, 0.0002, 0.5602], ["Ga", 0.1662, 0.166, 0.5604], ["Ga", 0.3335, 0.4995, 0.5607], ["Ga", 0.4999, 0.8331, 0.5607], ["Ga", 0.5006, 0.3337, 0.561], ["Ga", 0.6662, 0.6665, 0.5606], ["Ga", 0.8336, 0.9999, 0.5606], ["Ga", 0.6663, 0.1666, 0.5606], ["Ga", 0.8328, 0.5003, 0.5601], ["Ga", 0.9995, 0.8332, 0.5604], ["Ga", 0.0004, 0.3324, 0.5596], ["N", 0.0, 0.5, 0.5461], ["N", 0.1667, 0.8333, 0.5461], ["N", 0.0, 0.0, 0.5461], ["N", 0.1667, 0.3333, 0.5461], ["N", 0.3333, 0.6667, 0.5461], ["N", 0.3333, 0.1667, 0.5461], ["N", 0.5, 0.5, 0.5461], ["N", 0.6667, 0.8333, 0.5461], ["N", 0.5, 0.0, 0.5461], ["N", 0.6667, 0.3333, 0.5461], ["N", 0.8333, 0.6667, 0.5461], ["N", 0.8333, 0.1667, 0.5461], ["Ga", 0.0, 0.5, 0.5031], ["Ga", 0.1667, 0.8333, 0.5031], ["Ga", 0.0, 0.0, 0.5031], ["Ga", 0.1667, 0.3333, 0.5031], ["Ga", 0.3333, 0.6667, 0.5031], ["Ga", 0.3333, 0.1667, 0.5031], ["Ga", 0.5, 0.5, 0.5031], ["Ga", 0.6667, 0.8333, 0.5031], ["Ga", 0.5, 0.0, 0.5031], ["Ga", 0.6667, 0.3333, 0.5031], ["Ga", 0.8333, 0.6667, 0.5031], ["Ga", 0.8333, 0.1667, 0.5031], ["N", 0.1667, 0.6667, 0.489], ["N", 0.3333, 1.0, 0.489], ["N", 0.1667, 0.1667, 0.489], ["N", 0.3333, 0.5, 0.489], ["N", 0.5, 0.8333, 0.489], ["N", 0.5, 0.3333, 0.489], ["N", 0.6667, 0.6667, 0.489], ["N", 0.8333, 1.0, 0.489], ["N", 0.6667, 0.1667, 0.489], ["N", 0.8333, 0.5, 0.489], ["N", 0.0, 0.8333, 0.489], ["N", 1.0, 0.3333, 0.489], ["Ga", 0.1667, 0.6667, 0.4459], ["Ga", 0.3333, 1.0, 0.4459], ["Ga", 0.1667, 0.1667, 0.4459], ["Ga", 0.3333, 0.5, 0.4459], ["Ga", 0.5, 0.8333, 0.4459], ["Ga", 0.5, 0.3333, 0.4459], ["Ga", 0.6667, 0.6667, 0.4459], ["Ga", 0.8333, 1.0, 0.4459], ["Ga", 0.6667, 0.1667, 0.4459], ["Ga", 0.8333, 0.5, 0.4459], ["Ga", 0.0, 0.8333, 0.4459], ["Ga", 1.0, 0.3333, 0.4459], ["N", 0.0, 0.5, 0.4318], ["N", 0.1667, 0.8333, 0.4318], ["N", 0.0, 0.0, 0.4318], ["N", 0.1667, 0.3333, 0.4318], ["N", 0.3333, 0.6667, 0.4318], ["N", 0.3333, 0.1667, 0.4318], ["N", 0.5, 0.5, 0.4318], ["N", 0.6667, 0.8333, 0.4318], ["N", 0.5, 0.0, 0.4318], ["N", 0.6667, 0.3333, 0.4318], ["N", 0.8333, 0.6667, 0.4318], ["N", 0.8333, 0.1667, 0.4318], ["Ga", 0.0, 0.5, 0.3888], ["Ga", 0.1667, 0.8333, 0.3888], ["Ga", 0.0, 0.0, 0.3888], ["Ga", 0.1667, 0.3333, 0.3888], ["Ga", 0.3333, 0.6667, 0.3888], ["Ga", 0.3333, 0.1667, 0.3888], ["Ga", 0.5, 0.5, 0.3888], ["Ga", 0.6667, 0.8333, 0.3888], ["Ga", 0.5, 0.0, 0.3888], ["Ga", 0.6667, 0.3333, 0.3888], ["Ga", 0.8333, 0.6667, 0.3888], ["Ga", 0.8333, 0.1667, 0.3888], ["N", 0.1667, 0.6667, 0.3747], ["N", 0.3333, 1.0, 0.3747], ["N", 0.1667, 0.1667, 0.3747], ["N", 0.3333, 0.5, 0.3747], ["N", 0.5, 0.8333, 0.3747], ["N", 0.5, 0.3333, 0.3747], ["N", 0.6667, 0.6667, 0.3747], ["N", 0.8333, 1.0, 0.3747], ["N", 0.6667, 0.1667, 0.3747], ["N", 0.8333, 0.5, 0.3747], ["N", 0.0, 0.8333, 0.3747], ["N", 1.0, 0.3333, 0.3747], ["H", 0.3333, 1.0, 0.3523], ["H", 0.1667, 0.1667, 0.3523], ["H", 0.3333, 0.5, 0.3523], ["H", 0.5, 0.8333, 0.3523], ["H", 0.6667, 0.6667, 0.3523], ["H", 0.6667, 0.1667, 0.3523], ["H", 0.8333, 0.5, 0.3523], ["H", 0.0, 0.8333, 0.3523], ["H", 1.0, 0.3333, 0.3523], ["Ga", 0.9977, 0.5004, 0.9992], ["Ga", 0.169, 0.836, 0.0011], ["Ga", 0.0048, 0.0013, 0.9999], ["Ga", 0.1694, 0.3347, 0.9993], ["Ga", 0.333, 0.6653, 0.9991], ["Ga", 0.3344, 0.1689, 0.9981], ["Ga", 0.4989, 0.5039, 0.0005], ["Ga", 0.6689, 0.834, 0.0004], ["Ga", 0.5036, 0.9998, 1.0], ["Ga", 0.6671, 0.3313, 0.0027], ["Ga", 0.8236, 0.6626, 0.0006], ["Ga", 0.8297, 0.1645, 0.9985], ["N", 0.167, 0.6672, 0.0135], ["N", 0.3374, 0.0031, 0.0136], ["N", 0.1688, 0.1687, 0.0141], ["N", 0.3326, 0.5013, 0.0148], ["N", 0.4999, 0.8312, 0.0139], ["N", 0.499, 0.3357, 0.0134], ["N", 0.6636, 0.6676, 0.0154], ["N", 0.8368, 0.002, 0.0133], ["N", 0.6668, 0.1638, 0.0153], ["N", 0.8333, 0.5015, 0.0147], ["N", 0.997, 0.8294, 0.0136], ["N", 0.9981, 0.3318, 0.0123], ["Ga", 0.1671, 0.6665, 0.0567], ["Ga", 0.3346, 0.0012, 0.0568], ["Ga", 0.1674, 0.1674, 0.0568], ["Ga", 0.3332, 0.5003, 0.0572], ["Ga", 0.4997, 0.8327, 0.0569], ["Ga", 0.499, 0.3334, 0.0568], ["Ga", 0.6662, 0.6668, 0.0577], ["Ga", 0.8341, 0.0007, 0.0567], ["Ga", 0.6669, 0.1656, 0.0576], ["Ga", 0.8341, 0.5007, 0.0574], ["Ga", 0.9994, 0.8328, 0.0569], ["Ga", 0.9997, 0.3328, 0.0562], ["N", 0.0, 0.5, 0.0712], ["N", 0.1667, 0.8333, 0.0712], ["N", 0.0, 0.0, 0.0712], ["N", 0.1667, 0.3333, 0.0712], ["N", 0.3333, 0.6667, 0.0712], ["N", 0.3333, 0.1667, 0.0712], ["N", 0.5, 0.5, 0.0712], ["N", 0.6667, 0.8333, 0.0712], ["N", 0.5, 0.0, 0.0712], ["N", 0.6667, 0.3333, 0.0712], ["N", 0.8333, 0.6667, 0.0712], ["N", 0.8333, 0.1667, 0.0712], ["Ga", 0.0, 0.5, 0.1143], ["Ga", 0.1667, 0.8333, 0.1143], ["Ga", 0.0, 0.0, 0.1143], ["Ga", 0.1667, 0.3333, 0.1143], ["Ga", 0.3333, 0.6667, 0.1143], ["Ga", 0.3333, 0.1667, 0.1143], ["Ga", 0.5, 0.5, 0.1143], ["Ga", 0.6667, 0.8333, 0.1143], ["Ga", 0.5, 0.0, 0.1143], ["Ga", 0.6667, 0.3333, 0.1143], ["Ga", 0.8333, 0.6667, 0.1143], ["Ga", 0.8333, 0.1667, 0.1143], ["N", 0.1667, 0.6667, 0.1284], ["N", 0.3333, 1.0, 0.1284], ["N", 0.1667, 0.1667, 0.1284], ["N", 0.3333, 0.5, 0.1284], ["N", 0.5, 0.8333, 0.1284], ["N", 0.5, 0.3333, 0.1284], ["N", 0.6667, 0.6667, 0.1284], ["N", 0.8333, 1.0, 0.1284], ["N", 0.6667, 0.1667, 0.1284], ["N", 0.8333, 0.5, 0.1284], ["N", 0.0, 0.8333, 0.1284], ["N", 1.0, 0.3333, 0.1284], ["Ga", 0.1667, 0.6667, 0.1714], ["Ga", 0.3333, 1.0, 0.1714], ["Ga", 0.1667, 0.1667, 0.1714], ["Ga", 0.3333, 0.5, 0.1714], ["Ga", 0.5, 0.8333, 0.1714], ["Ga", 0.5, 0.3333, 0.1714], ["Ga", 0.6667, 0.6667, 0.1714], ["Ga", 0.8333, 1.0, 0.1714], ["Ga", 0.6667, 0.1667, 0.1714], ["Ga", 0.8333, 0.5, 0.1714], ["Ga", 0.0, 0.8333, 0.1714], ["Ga", 1.0, 0.3333, 0.1714], ["N", 0.0, 0.5, 0.1855], ["N", 0.1667, 0.8333, 0.1855], ["N", 0.0, 0.0, 0.1855], ["N", 0.1667, 0.3333, 0.1855], ["N", 0.3333, 0.6667, 0.1855], ["N", 0.3333, 0.1667, 0.1855], ["N", 0.5, 0.5, 0.1855], ["N", 0.6667, 0.8333, 0.1855], ["N", 0.5, 0.0, 0.1855], ["N", 0.6667, 0.3333, 0.1855], ["N", 0.8333, 0.6667, 0.1855], ["N", 0.8333, 0.1667, 0.1855], ["Ga", 0.0, 0.5, 0.2286], ["Ga", 0.1667, 0.8333, 0.2286], ["Ga", 0.0, 0.0, 0.2286], ["Ga", 0.1667, 0.3333, 0.2286], ["Ga", 0.3333, 0.6667, 0.2286], ["Ga", 0.3333, 0.1667, 0.2286], ["Ga", 0.5, 0.5, 0.2286], ["Ga", 0.6667, 0.8333, 0.2286], ["Ga", 0.5, 0.0, 0.2286], ["Ga", 0.6667, 0.3333, 0.2286], ["Ga", 0.8333, 0.6667, 0.2286], ["Ga", 0.8333, 0.1667, 0.2286], ["N", 0.1667, 0.6667, 0.2427], ["N", 0.3333, 1.0, 0.2427], ["N", 0.1667, 0.1667, 0.2427], ["N", 0.3333, 0.5, 0.2427], ["N", 0.5, 0.8333, 0.2427], ["N", 0.5, 0.3333, 0.2427], ["N", 0.6667, 0.6667, 0.2427], ["N", 0.8333, 1.0, 0.2427], ["N", 0.6667, 0.1667, 0.2427], ["N", 0.8333, 0.5, 0.2427], ["N", 0.0, 0.8333, 0.2427], ["N", 1.0, 0.3333, 0.2427], ["H", 0.3333, 1.0, 0.2651], ["H", 0.1667, 0.1667, 0.2651], ["H", 0.3333, 0.5, 0.2651], ["H", 0.5, 0.8333, 0.2651], ["H", 0.6667, 0.6667, 0.2651], ["H", 0.6667, 0.1667, 0.2651], ["H", 0.8333, 0.5, 0.2651], ["H", 0.0, 0.8333, 0.2651], ["H", 1.0, 0.3333, 0.2651], ["Be", 0.6534, 0.6835, 0.9461], ["Be", 0.3692, 0.2842, 0.8599], ["O", 0.6546, 0.0441, 0.7772], ["O", 0.5292, 0.5255, 0.6607], ["O", 0.3129, 0.4822, 0.9135], ["O", 0.6512, 0.9852, 0.7144], ["O", 0.085, 0.8665, 0.8597], ["Y", 0.6653, 0.8631, 0.7507], ["O", 0.5223, 0.9799, 0.9595], ["O", 0.4821, 0.6656, 0.7191], ["Y", 0.0368, 0.2633, 0.8622], ["Y", 0.3423, 0.8367, 0.9331], ["O", 0.4255, 0.4233, 0.8407], ["O", 0.1515, 0.6792, 0.9101], ["O", 0.5903, 0.4762, 0.7947], ["O", 0.3227, 0.3501, 0.7832], ["O", 0.2081, 0.2126, 0.8686], ["O", 0.33, 0.6516, 0.9576], ["O", 0.701, 0.3513, 0.6586], ["Y", 0.2157, 0.7463, 0.8639], ["O", 0.8934, 0.2222, 0.7181], ["Be", 0.0663, 0.9058, 0.8917], ["O", 0.9188, 0.8218, 0.9063], ["O", 0.155, 0.9739, 0.721], ["O", 0.677, 0.5409, 0.7329], ["O", 0.1803, 0.0068, 0.9128], ["Y", 0.3179, 0.1646, 0.7468], ["O", 0.4803, 0.1666, 0.7147], ["O", 0.1962, 0.0213, 0.7847], ["Y", 0.3541, 0.659, 0.8107], ["Be", 0.1799, 0.0025, 0.9484], ["O", 0.8086, 0.6812, 0.6586], ["O", 0.0498, 0.5246, 0.6517], ["O", 0.3884, 0.1578, 0.8407], ["O", 0.4208, 0.927, 0.8875], ["O", 0.9924, 0.5123, 0.9589], ["Be", 0.7535, 0.2631, 0.8401], ["O", 0.6895, 0.2568, 0.9125], ["O", 0.6851, 0.8396, 0.959], ["O", 0.9591, 0.6556, 0.7515], ["Y", 0.8884, 0.9959, 0.9264], ["O", 0.6266, 0.1136, 0.8403], ["O", 0.4741, 0.9779, 0.6576], ["O", 0.1442, 0.8157, 0.6572], ["O", 0.5352, 0.6942, 0.7828], ["Y", 0.2419, 0.2398, 0.9198], ["O", 0.6734, 0.8235, 0.6595], ["Y", 0.9911, 0.8672, 0.764], ["Be", 0.9446, 0.722, 0.8439], ["O", 0.8134, 0.5356, 0.9061], ["O", 0.7687, 0.3883, 0.7169], ["O", 0.0178, 0.6334, 0.6967], ["Y", 0.6683, 0.1799, 0.7383], ["O", 0.903, 0.332, 0.8266], ["Y", 0.1574, 0.6515, 0.7336], ["Y", 0.4901, 0.5208, 0.7511], ["O", 0.7893, 0.1384, 0.9574], ["Y", 0.4871, 0.8204, 0.6859], ["Be", 0.092, 0.6621, 0.6673], ["Be", 0.9198, 0.4507, 0.8553], ["O", 0.6809, 0.9608, 0.9126], ["O", 0.0176, 0.0147, 0.6609], ["Be", 0.4396, 0.4003, 0.8082], ["O", 0.3405, 0.6451, 0.6582], ["O", 0.8525, 0.0632, 0.85], ["O", 0.8289, 0.9098, 0.7862], ["Be", 0.1601, 0.2815, 0.7875], ["Y", 0.8462, 0.04, 0.6894], ["O", 0.2064, 0.3689, 0.9597], ["Y", 0.8979, 0.3771, 0.6828], ["Y", 0.3249, 0.9958, 0.6864], ["O", 0.5658, 0.7457, 0.8451], ["O", 0.0349, 0.0026, 0.9599], ["Y", 0.5859, 0.3852, 0.6939], ["O", 0.7745, 0.4053, 0.7726], ["O", 0.1717, 0.2995, 0.658], ["Y", 0.9756, 0.6842, 0.9364], ["Be", 0.8028, 0.3905, 0.8937], ["O", 0.856, 0.8816, 0.7228], ["Y", 0.7093, 0.705, 0.8158], ["Be", 0.7859, 0.6761, 0.8917], ["Y", 0.4557, 0.5655, 0.8765], ["O", 0.8458, 0.1815, 0.6571], ["O", 0.7422, 0.3649, 0.8603], ["Be", 0.3512, 0.5181, 0.9484], ["O", 0.3491, 0.8432, 0.8226], ["O", 0.7778, 0.6449, 0.9601], ["Be", 0.6277, 0.37, 0.7812], ["O", 0.1353, 0.4499, 0.7177], ["O", 0.9334, 0.743, 0.8077], ["Y", 0.3087, 0.4731, 0.6877], ["O", 0.4545, 0.3184, 0.8937], ["O", 0.6419, 0.6418, 0.9105], ["O", 0.03, 0.21, 0.9103], ["O", 0.9986, 0.6052, 0.8446], ["Y", 0.1605, 0.0553, 0.8311], ["O", 0.3764, 0.3536, 0.7175], ["O", 0.2708, 0.5806, 0.8548], ["Y", 0.8694, 0.1222, 0.8009], ["Be", 0.7997, 0.5087, 0.7418], ["Y", 0.9699, 0.8077, 0.6919], ["Be", 0.666, 0.6764, 0.6621], ["Y", 0.4688, 0.0509, 0.806], ["O", 0.0459, 0.2553, 0.7651], ["Be", 0.6533, 0.9714, 0.9468], ["O", 0.09, 0.2035, 0.8164], ["O", 0.1786, 0.8579, 0.9597], ["Y", 0.5177, 0.1611, 0.8797], ["Y", 0.098, 0.4532, 0.9257], ["Y", 0.6375, 0.9439, 0.8669], ["Y", 0.9658, 0.5567, 0.7962], ["Be", 0.1659, 0.1563, 0.6614], ["O", 0.1729, 0.6031, 0.7812], ["O", 0.6689, 0.3137, 0.9632], ["O", 0.5025, 0.5337, 0.9591], ["O", 0.959, 0.4022, 0.8854], ["Be", 0.0325, 0.3113, 0.735], ["O", 0.7948, 0.6832, 0.8572], ["O", 0.5116, 0.2167, 0.7735], ["O", 0.3045, 0.154, 0.6578], ["Be", 0.713, 0.2239, 0.945], ["O", 0.3247, 0.8268, 0.7123], ["O", 0.3161, 0.1532, 0.9578], ["Y", 0.6184, 0.4311, 0.9309]]}, "structure_after_r2scan": {"lattice_angstrom": [[9.567, 5.524, 0.0], [-9.567, 5.524, 0.0], [0.0, 0.0, 45.447]], "sites_fractional": [["Ga", 0.0064, 0.5037, 0.6131], ["Ga", 0.1664, 0.8337, 0.6163], ["Ga", 0.9976, 0.9971, 0.6183], ["Ga", 0.164, 0.3302, 0.6174], ["Ga", 0.3322, 0.6636, 0.6183], ["Ga", 0.3336, 0.1661, 0.617], ["Ga", 0.4995, 0.4988, 0.6188], ["Ga", 0.6664, 0.8352, 0.6174], ["Ga", 0.4988, 0.9992, 0.6181], ["Ga", 0.6718, 0.3343, 0.6191], ["Ga", 0.8318, 0.6655, 0.6179], ["Ga", 0.8334, 0.1691, 0.6175], ["N", 0.1741, 0.673, 0.6016], ["N", 0.333, 0.0006, 0.6032], ["N", 0.1641, 0.1631, 0.6032], ["N", 0.3328, 0.4963, 0.604], ["N", 0.4998, 0.8322, 0.6038], ["N", 0.5023, 0.3339, 0.6048], ["N", 0.6648, 0.6663, 0.6036], ["N", 0.8337, 0.0003, 0.6041], ["N", 0.6654, 0.1659, 0.6036], ["N", 0.8351, 0.5024, 0.603], ["N", 0.9975, 0.8325, 0.6037], ["N", 0.0011, 0.3321, 0.6023], ["Ga", 0.1689, 0.6684, 0.5595], ["Ga", 0.3336, 0.0002, 0.5603], ["Ga", 0.1661, 0.166, 0.5604], ["Ga", 0.3334, 0.4996, 0.5608], ["Ga", 0.4998, 0.8332, 0.5608], ["Ga", 0.5007, 0.3338, 0.5611], ["Ga", 0.6662, 0.6665, 0.5606], ["Ga", 0.8336, 0.0001, 0.5607], ["Ga", 0.6662, 0.1666, 0.5607], ["Ga", 0.8327, 0.5004, 0.5602], ["Ga", 0.9994, 0.8333, 0.5605], ["Ga", 0.0003, 0.3324, 0.5598], ["N", 0.0, 0.5, 0.5461], ["N", 0.1667, 0.8333, 0.5461], ["N", 0.0, 0.0, 0.5461], ["N", 0.1667, 0.3333, 0.5461], ["N", 0.3333, 0.6667, 0.5461], ["N", 0.3333, 0.1667, 0.5461], ["N", 0.5, 0.5, 0.5461], ["N", 0.6667, 0.8333, 0.5461], ["N", 0.5, 0.0, 0.5461], ["N", 0.6667, 0.3333, 0.5461], ["N", 0.8333, 0.6667, 0.5461], ["N", 0.8333, 0.1667, 0.5461], ["Ga", 0.0, 0.5, 0.5031], ["Ga", 0.1667, 0.8333, 0.5031], ["Ga", 0.0, 0.0, 0.5031], ["Ga", 0.1667, 0.3333, 0.5031], ["Ga", 0.3333, 0.6667, 0.5031], ["Ga", 0.3333, 0.1667, 0.5031], ["Ga", 0.5, 0.5, 0.5031], ["Ga", 0.6667, 0.8333, 0.5031], ["Ga", 0.5, 0.0, 0.5031], ["Ga", 0.6667, 0.3333, 0.5031], ["Ga", 0.8333, 0.6667, 0.5031], ["Ga", 0.8333, 0.1667, 0.5031], ["N", 0.1667, 0.6667, 0.489], ["N", 0.3333, 1.0, 0.489], ["N", 0.1667, 0.1667, 0.489], ["N", 0.3333, 0.5, 0.489], ["N", 0.5, 0.8333, 0.489], ["N", 0.5, 0.3333, 0.489], ["N", 0.6667, 0.6667, 0.489], ["N", 0.8333, 1.0, 0.489], ["N", 0.6667, 0.1667, 0.489], ["N", 0.8333, 0.5, 0.489], ["N", 0.0, 0.8333, 0.489], ["N", 1.0, 0.3333, 0.489], ["Ga", 0.1667, 0.6667, 0.4459], ["Ga", 0.3333, 1.0, 0.4459], ["Ga", 0.1667, 0.1667, 0.4459], ["Ga", 0.3333, 0.5, 0.4459], ["Ga", 0.5, 0.8333, 0.4459], ["Ga", 0.5, 0.3333, 0.4459], ["Ga", 0.6667, 0.6667, 0.4459], ["Ga", 0.8333, 1.0, 0.4459], ["Ga", 0.6667, 0.1667, 0.4459], ["Ga", 0.8333, 0.5, 0.4459], ["Ga", 0.0, 0.8333, 0.4459], ["Ga", 1.0, 0.3333, 0.4459], ["N", 0.0, 0.5, 0.4318], ["N", 0.1667, 0.8333, 0.4318], ["N", 0.0, 0.0, 0.4318], ["N", 0.1667, 0.3333, 0.4318], ["N", 0.3333, 0.6667, 0.4318], ["N", 0.3333, 0.1667, 0.4318], ["N", 0.5, 0.5, 0.4318], ["N", 0.6667, 0.8333, 0.4318], ["N", 0.5, 0.0, 0.4318], ["N", 0.6667, 0.3333, 0.4318], ["N", 0.8333, 0.6667, 0.4318], ["N", 0.8333, 0.1667, 0.4318], ["Ga", 0.0, 0.5, 0.3888], ["Ga", 0.1667, 0.8333, 0.3888], ["Ga", 0.0, 0.0, 0.3888], ["Ga", 0.1667, 0.3333, 0.3888], ["Ga", 0.3333, 0.6667, 0.3888], ["Ga", 0.3333, 0.1667, 0.3888], ["Ga", 0.5, 0.5, 0.3888], ["Ga", 0.6667, 0.8333, 0.3888], ["Ga", 0.5, 0.0, 0.3888], ["Ga", 0.6667, 0.3333, 0.3888], ["Ga", 0.8333, 0.6667, 0.3888], ["Ga", 0.8333, 0.1667, 0.3888], ["N", 0.1667, 0.6667, 0.3747], ["N", 0.3333, 1.0, 0.3747], ["N", 0.1667, 0.1667, 0.3747], ["N", 0.3333, 0.5, 0.3747], ["N", 0.5, 0.8333, 0.3747], ["N", 0.5, 0.3333, 0.3747], ["N", 0.6667, 0.6667, 0.3747], ["N", 0.8333, 1.0, 0.3747], ["N", 0.6667, 0.1667, 0.3747], ["N", 0.8333, 0.5, 0.3747], ["N", 0.0, 0.8333, 0.3747], ["N", 1.0, 0.3333, 0.3747], ["H", 0.3333, 1.0, 0.3523], ["H", 0.1667, 0.1667, 0.3523], ["H", 0.3333, 0.5, 0.3523], ["H", 0.5, 0.8333, 0.3523], ["H", 0.6667, 0.6667, 0.3523], ["H", 0.6667, 0.1667, 0.3523], ["H", 0.8333, 0.5, 0.3523], ["H", 0.0, 0.8333, 0.3523], ["H", 1.0, 0.3333, 0.3523], ["Ga", 0.9979, 0.5005, 0.9992], ["Ga", 0.1687, 0.8363, 0.0011], ["Ga", 0.0046, 0.0015, 0.9999], ["Ga", 0.1698, 0.335, 0.9993], ["Ga", 0.3333, 0.6655, 0.9991], ["Ga", 0.3341, 0.1688, 0.9981], ["Ga", 0.4989, 0.5041, 0.0006], ["Ga", 0.6688, 0.8339, 0.0004], ["Ga", 0.5035, 0.9997, 1.0], ["Ga", 0.6671, 0.3312, 0.0027], ["Ga", 0.8235, 0.6626, 0.0006], ["Ga", 0.8293, 0.1644, 0.9985], ["N", 0.1674, 0.6676, 0.0134], ["N", 0.3374, 0.0032, 0.0136], ["N", 0.1689, 0.1689, 0.0141], ["N", 0.3329, 0.5016, 0.0148], ["N", 0.5002, 0.8312, 0.0139], ["N", 0.499, 0.3358, 0.0133], ["N", 0.6637, 0.6678, 0.0154], ["N", 0.8366, 0.002, 0.0133], ["N", 0.6668, 0.1638, 0.0153], ["N", 0.8334, 0.5015, 0.0147], ["N", 0.997, 0.8297, 0.0136], ["N", 0.9983, 0.3319, 0.0122], ["Ga", 0.1671, 0.6666, 0.0567], ["Ga", 0.3346, 0.0012, 0.0567], ["Ga", 0.1674, 0.1674, 0.0568], ["Ga", 0.3332, 0.5004, 0.0572], ["Ga", 0.4997, 0.8327, 0.0568], ["Ga", 0.4989, 0.3334, 0.0567], ["Ga", 0.6661, 0.6669, 0.0577], ["Ga", 0.8341, 0.0008, 0.0566], ["Ga", 0.6668, 0.1656, 0.0576], ["Ga", 0.834, 0.5008, 0.0573], ["Ga", 0.9993, 0.8327, 0.0569], ["Ga", 0.9997, 0.3328, 0.0561], ["N", 0.0, 0.5, 0.0712], ["N", 0.1667, 0.8333, 0.0712], ["N", 0.0, 0.0, 0.0712], ["N", 0.1667, 0.3333, 0.0712], ["N", 0.3333, 0.6667, 0.0712], ["N", 0.3333, 0.1667, 0.0712], ["N", 0.5, 0.5, 0.0712], ["N", 0.6667, 0.8333, 0.0712], ["N", 0.5, 0.0, 0.0712], ["N", 0.6667, 0.3333, 0.0712], ["N", 0.8333, 0.6667, 0.0712], ["N", 0.8333, 0.1667, 0.0712], ["Ga", 0.0, 0.5, 0.1143], ["Ga", 0.1667, 0.8333, 0.1143], ["Ga", 0.0, 0.0, 0.1143], ["Ga", 0.1667, 0.3333, 0.1143], ["Ga", 0.3333, 0.6667, 0.1143], ["Ga", 0.3333, 0.1667, 0.1143], ["Ga", 0.5, 0.5, 0.1143], ["Ga", 0.6667, 0.8333, 0.1143], ["Ga", 0.5, 0.0, 0.1143], ["Ga", 0.6667, 0.3333, 0.1143], ["Ga", 0.8333, 0.6667, 0.1143], ["Ga", 0.8333, 0.1667, 0.1143], ["N", 0.1667, 0.6667, 0.1284], ["N", 0.3333, 1.0, 0.1284], ["N", 0.1667, 0.1667, 0.1284], ["N", 0.3333, 0.5, 0.1284], ["N", 0.5, 0.8333, 0.1284], ["N", 0.5, 0.3333, 0.1284], ["N", 0.6667, 0.6667, 0.1284], ["N", 0.8333, 1.0, 0.1284], ["N", 0.6667, 0.1667, 0.1284], ["N", 0.8333, 0.5, 0.1284], ["N", 0.0, 0.8333, 0.1284], ["N", 1.0, 0.3333, 0.1284], ["Ga", 0.1667, 0.6667, 0.1714], ["Ga", 0.3333, 1.0, 0.1714], ["Ga", 0.1667, 0.1667, 0.1714], ["Ga", 0.3333, 0.5, 0.1714], ["Ga", 0.5, 0.8333, 0.1714], ["Ga", 0.5, 0.3333, 0.1714], ["Ga", 0.6667, 0.6667, 0.1714], ["Ga", 0.8333, 1.0, 0.1714], ["Ga", 0.6667, 0.1667, 0.1714], ["Ga", 0.8333, 0.5, 0.1714], ["Ga", 0.0, 0.8333, 0.1714], ["Ga", 1.0, 0.3333, 0.1714], ["N", 0.0, 0.5, 0.1855], ["N", 0.1667, 0.8333, 0.1855], ["N", 0.0, 0.0, 0.1855], ["N", 0.1667, 0.3333, 0.1855], ["N", 0.3333, 0.6667, 0.1855], ["N", 0.3333, 0.1667, 0.1855], ["N", 0.5, 0.5, 0.1855], ["N", 0.6667, 0.8333, 0.1855], ["N", 0.5, 0.0, 0.1855], ["N", 0.6667, 0.3333, 0.1855], ["N", 0.8333, 0.6667, 0.1855], ["N", 0.8333, 0.1667, 0.1855], ["Ga", 0.0, 0.5, 0.2286], ["Ga", 0.1667, 0.8333, 0.2286], ["Ga", 0.0, 0.0, 0.2286], ["Ga", 0.1667, 0.3333, 0.2286], ["Ga", 0.3333, 0.6667, 0.2286], ["Ga", 0.3333, 0.1667, 0.2286], ["Ga", 0.5, 0.5, 0.2286], ["Ga", 0.6667, 0.8333, 0.2286], ["Ga", 0.5, 0.0, 0.2286], ["Ga", 0.6667, 0.3333, 0.2286], ["Ga", 0.8333, 0.6667, 0.2286], ["Ga", 0.8333, 0.1667, 0.2286], ["N", 0.1667, 0.6667, 0.2427], ["N", 0.3333, 1.0, 0.2427], ["N", 0.1667, 0.1667, 0.2427], ["N", 0.3333, 0.5, 0.2427], ["N", 0.5, 0.8333, 0.2427], ["N", 0.5, 0.3333, 0.2427], ["N", 0.6667, 0.6667, 0.2427], ["N", 0.8333, 1.0, 0.2427], ["N", 0.6667, 0.1667, 0.2427], ["N", 0.8333, 0.5, 0.2427], ["N", 0.0, 0.8333, 0.2427], ["N", 1.0, 0.3333, 0.2427], ["H", 0.3333, 1.0, 0.2651], ["H", 0.1667, 0.1667, 0.2651], ["H", 0.3333, 0.5, 0.2651], ["H", 0.5, 0.8333, 0.2651], ["H", 0.6667, 0.6667, 0.2651], ["H", 0.6667, 0.1667, 0.2651], ["H", 0.8333, 0.5, 0.2651], ["H", 0.0, 0.8333, 0.2651], ["H", 1.0, 0.3333, 0.2651], ["Be", 0.653, 0.6829, 0.9462], ["Be", 0.3683, 0.2827, 0.8598], ["O", 0.6535, 0.044, 0.7773], ["O", 0.5277, 0.526, 0.6607], ["O", 0.3138, 0.4828, 0.9136], ["O", 0.6489, 0.9835, 0.7147], ["O", 0.084, 0.8658, 0.8598], ["Y", 0.6642, 0.8633, 0.7512], ["O", 0.5211, 0.9786, 0.9596], ["O", 0.4753, 0.662, 0.719], ["Y", 0.0366, 0.2646, 0.862], ["Y", 0.3413, 0.8374, 0.933], ["O", 0.4244, 0.4212, 0.8404], ["O", 0.1513, 0.6787, 0.9102], ["O", 0.5889, 0.4744, 0.7947], ["O", 0.321, 0.3479, 0.7833], ["O", 0.2075, 0.2124, 0.8686], ["O", 0.3296, 0.6515, 0.9576], ["O", 0.699, 0.3512, 0.6587], ["Y", 0.2138, 0.7442, 0.8638], ["O", 0.8898, 0.2199, 0.7185], ["Be", 0.0655, 0.9051, 0.8918], ["O", 0.9184, 0.821, 0.9063], ["O", 0.1536, 0.9734, 0.7208], ["O", 0.6736, 0.5387, 0.7331], ["O", 0.1791, 0.0067, 0.9128], ["Y", 0.3152, 0.1634, 0.7466], ["O", 0.4776, 0.1655, 0.7147], ["O", 0.194, 0.0199, 0.7847], ["Y", 0.3521, 0.6562, 0.811], ["Be", 0.178, 0.0025, 0.9484], ["O", 0.8076, 0.6822, 0.6586], ["O", 0.0459, 0.5242, 0.6519], ["O", 0.3866, 0.1567, 0.8408], ["O", 0.4193, 0.9266, 0.8876], ["O", 0.9925, 0.5112, 0.9588], ["Be", 0.7511, 0.2628, 0.84], ["O", 0.6882, 0.2554, 0.9125], ["O", 0.6846, 0.8388, 0.959], ["O", 0.956, 0.6543, 0.7515], ["Y", 0.8877, 0.9966, 0.9261], ["O", 0.6248, 0.1132, 0.8405], ["O", 0.4741, 0.9785, 0.6578], ["O", 0.1437, 0.8155, 0.6572], ["O", 0.5335, 0.6931, 0.7828], ["Y", 0.2419, 0.2402, 0.9196], ["O", 0.6713, 0.823, 0.6595], ["Y", 0.9886, 0.8665, 0.7642], ["Be", 0.9435, 0.7222, 0.844], ["O", 0.8124, 0.5344, 0.9061], ["O", 0.7659, 0.3874, 0.7169], ["O", 0.017, 0.6347, 0.6969], ["Y", 0.666, 0.1791, 0.7383], ["O", 0.9012, 0.3318, 0.8268], ["Y", 0.1551, 0.6512, 0.7338], ["Y", 0.4869, 0.5194, 0.7511], ["O", 0.7879, 0.1372, 0.9574], ["Y", 0.4853, 0.8198, 0.6861], ["Be", 0.0907, 0.662, 0.6675], ["Be", 0.918, 0.4499, 0.8551], ["O", 0.6788, 0.9591, 0.9126], ["O", 0.0174, 0.0151, 0.661], ["Be", 0.4382, 0.3973, 0.8081], ["O", 0.3367, 0.645, 0.6584], ["O", 0.8507, 0.0633, 0.85], ["O", 0.8269, 0.9092, 0.7863], ["Be", 0.1588, 0.2799, 0.7875], ["Y", 0.8439, 0.039, 0.6897], ["O", 0.2069, 0.3694, 0.9596], ["Y", 0.8961, 0.3765, 0.6831], ["Y", 0.3233, 0.9954, 0.6863], ["O", 0.5633, 0.7428, 0.8454], ["O", 0.0333, 0.0035, 0.9598], ["Y", 0.5829, 0.384, 0.6939], ["O", 0.773, 0.4036, 0.7725], ["O", 0.1715, 0.2998, 0.658], ["Y", 0.9751, 0.6823, 0.9361], ["Be", 0.8021, 0.3896, 0.8937], ["O", 0.854, 0.8807, 0.723], ["Y", 0.707, 0.7029, 0.8159], ["Be", 0.7858, 0.6773, 0.8919], ["Y", 0.4566, 0.5622, 0.8765], ["O", 0.8446, 0.1812, 0.6574], ["O", 0.7412, 0.3645, 0.8604], ["Be", 0.3511, 0.518, 0.9485], ["O", 0.3502, 0.8423, 0.823], ["O", 0.7785, 0.6444, 0.9601], ["Be", 0.6261, 0.3684, 0.7812], ["O", 0.1299, 0.4486, 0.7175], ["O", 0.9317, 0.7436, 0.8079], ["Y", 0.3063, 0.4732, 0.688], ["O", 0.4543, 0.3196, 0.8935], ["O", 0.6423, 0.642, 0.9106], ["O", 0.0301, 0.2109, 0.9103], ["O", 0.9966, 0.6047, 0.8445], ["Y", 0.1591, 0.0551, 0.8311], ["O", 0.3737, 0.3527, 0.7175], ["O", 0.2683, 0.5777, 0.8549], ["Y", 0.8675, 0.1218, 0.8011], ["Be", 0.797, 0.5072, 0.7418], ["Y", 0.9687, 0.8078, 0.6922], ["Be", 0.6647, 0.6763, 0.6618], ["Y", 0.467, 0.0501, 0.8061], ["O", 0.0458, 0.2542, 0.7648], ["Be", 0.6521, 0.9697, 0.9468], ["O", 0.0882, 0.2032, 0.8164], ["O", 0.1769, 0.8577, 0.9597], ["Y", 0.5171, 0.1608, 0.8796], ["Y", 0.0983, 0.4532, 0.9256], ["Y", 0.635, 0.9417, 0.8668], ["Y", 0.9634, 0.5565, 0.7961], ["Be", 0.1655, 0.1567, 0.6611], ["O", 0.1708, 0.6037, 0.7815], ["O", 0.6673, 0.3124, 0.9632], ["O", 0.5024, 0.5336, 0.9592], ["O", 0.9578, 0.4027, 0.8855], ["Be", 0.0297, 0.31, 0.7349], ["O", 0.7942, 0.6839, 0.8574], ["O", 0.5096, 0.2155, 0.7735], ["O", 0.3041, 0.1541, 0.6578], ["Be", 0.7117, 0.2226, 0.945], ["O", 0.3228, 0.8267, 0.7125], ["O", 0.3146, 0.1527, 0.9578], ["Y", 0.6184, 0.431, 0.931]]}, "definitions": "The barrier for holes is the channel's valence edge less the insulator's, and that for electrons is the insulator's conduction edge less the channel's. By our own rule, the glass's valence edge passes over one filled level for every 20 anions, which in oxides usually puts it 0.2 to 0.7 eV under the highest, and with nitrogen can put it further. Its conduction edge passes over up to as many empty levels that are spread over fewer than ten atoms.", "run_times": ["r²SCAN and HSE06 on the channel's crystal (4 atoms): 11 s on 16 vCPUs (Intel Xeon).", "melt, quench and vibrations of the glass with PET-MAD, 6 runs (115 atoms): 3,031 to 3,134 s each on 4 vCPUs (AMD EPYC).", "r²SCAN relaxation of the glass in the DFT code, 6 runs (115 atoms): 94 to 575 s each on 16 vCPUs (AMD EPYC, Intel Xeon).", "levels of the glass in the DFT code, once with HSE06 and twice with dielectric-dependent PBE0, 6 runs (115 atoms): 187 to 398 s each on 16 vCPUs (AMD EPYC, Intel Xeon).", "melt and quench of the insulator on the channel with PET-MAD, 10 runs (292 atoms): 877 to 1,833 s each on 16 vCPUs (AMD EPYC, Intel Xeon).", "r²SCAN relaxation of the stack in the DFT code, 10 runs (382 atoms): 341 to 875 s each on 16 vCPUs (AMD EPYC, Intel Xeon)."]}